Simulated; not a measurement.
{"material": "amorphous SiO₂/largely crystalline HfO₂ with an oxide layer of Ga, at 10.9×10¹⁴ cations/cm²", "family": "thinner and thicker dipole layers between amorphous silica and largely crystalline hafnia", "design": {"dopant": "Ga", "codopant": null, "share": 50, "cations": 12}, "added_cations_1e14_per_cm2": {"Ga": 10.88}, "method": "Learned potentials made this structure. NEP89 quenched the two films, and PET-MAD relaxed them, and then, with every mass set to 25 u, melted the middle of the stack at 5000 K, held it at 3200 K for 4.5 ps, cooled it to 1400 K in 9 ps and then to 100 K, and relaxed it. r²SCAN at 500 eV (PAW, Γ point, dipole correction) then relaxed it for up to 12 steps, towards 0.12 eV/Å. Atoms tagged 0 stayed where the potentials put them, and those tagged 2 moved as one body. The undoped stacks' and crystalline oxides' values were calculated beforehand in the DFT code, with the same PAW files. A threshold shift is the vacuum step of a blank, which is the same stack with a layer of HfO₂, less this stack's. The blank's layer has as many cations as this one. What HSE06 adds to the blank is taken from a blank with eight. No cell was tested for whether bonds still join the silica to the hafnia.", "check_against_measurements": "At this dose the method failed its check. With La, Al and Y, mean shifts from the blank were 0.37 V off, where predicting no shift gives 0.29, though the three came out in the measured order. From the stack with no layer, which wasn't the check's zero, they were 0.20 V off. The measured values were interpolated or scaled from other doses, and the other elements and quantities are unchecked at this one. No measured shift was compared for Ga.", "limits": "There is no silicon channel, gate metal or fixed charge, and the layer was put at the interface by hand. The potentials have no explicit long-range electrostatics. PET-MAD's energies favour large dipoles more than r²SCAN's do, so it probably exaggerates differences between layers. The slab's free faces can set its gap. The melt's height is fixed by an assumed volume for each oxide, which the added thickness mostly repeats.", "note": "This is one small glass. Its step scatters from glass to glass by 0.6 to 1.2 V, depending on the layer, so only the mean of many is a prediction. A state's shares are as the DFT code divides it among the atoms, and another division would give other shares.", "zero_of_the_shifts": "The blank only adds HfO₂ to HfO₂, which should shift nothing, yet its vacuum step lies 0.41 ± 0.05 V from that of the stack with no layer, for an unknown cause. So the zero of these shifts is unsure by about that much, and those from the blank were mostly more negative than the measured ones.", "threshold_shift_of_all_cells_V": {"mean": 0.132, "standard_error": 0.076, "cells": 128, "mean_from_the_stack_with_no_layer": 0.542}, "r2SCAN": {"vacuum_step_hafnia_less_silica_eV": -0.744, "slab_gap_eV": 2.867, "highest_filled_state_shares": {"O": 0.96, "Si": 0.0, "Hf": 0.04, "Ga": 0.0}, "lowest_empty_state_shares": {"O": 0.55, "Si": 0.04, "Hf": 0.06, "Ga": 0.35}, "threshold_shift_V": -1.248, "largest_force_left_eV_per_angstrom": 0.081, "dopants": {"Ga": {"effective_coordination_number": 4.36, "oxygen_bond_angstrom": 1.898, "share_of_its_oxygens_on_Si": 0.47, "share_of_its_oxygens_on_Hf": 0.56}}, "Si_O_Si_bridges": 38, "oxygens_on_one_Si": 20, "O_O_bonds": 0}, "structure_from_the_learned_potentials": {"cell_angstrom": [10.5, 10.5, 30.0], "elements": "O O Si O Si Si Si O O O O Si O O O O O O O Si O Si O Si O Si Si O O Si O Si O O O O O Si O O Si O Si Si O O Si O O O O Si Si O O O Si O Si O O O O O O O O Si O Si Si O Hf O O Hf O Hf O O Hf O Hf O O O O O Hf Hf O O Hf O O O O Hf O O Hf O O O O O O O Hf Hf O O O O Hf O Hf O Hf Hf O O Hf Hf Hf O O Hf O O Hf O Hf O O O O Hf O Hf O O O O O O O O Ga Ga Ga O Ga Ga O O Ga Ga Ga Ga O Ga O Ga O O O O O O Ga O O O", "tags": "011100011011011010010101011011011011110001000101111110110001100010011101221111111222212112211211212112111122122121222221122211212222211122112121111111111111111111111111111111", "positions_angstrom": [[1.367, 3.552, 9.101], [10.485, 3.327, 11.656], [6.774, 5.07, 9.604], [4.092, 5.965, 12.335], [2.68, 0.043, 7.306], [1.785, 3.06, 7.605], [7.221, 2.867, 5.99], [5.225, 0.738, 13.718], [7.209, 8.701, 14.862], [1.906, 1.447, 7.538], [5.591, 2.172, 10.556], [2.168, 3.668, 15.125], [5.672, 4.278, 8.693], [9.293, 7.679, 13.861], [5.806, 7.822, 12.676], [3.459, 10.0, 8.652], [6.69, 3.032, 15.231], [0.466, 3.497, 6.68], [2.461, 7.602, 8.632], [1.691, 10.473, 16.974], [6.526, 1.433, 5.589], [0.11, 7.061, 13.046], [8.234, 2.994, 7.342], [7.687, 10.331, 10.527], [9.153, 5.465, 6.612], [5.017, 6.963, 11.514], [4.228, 6.555, 16.861], [6.089, 9.77, 6.823], [8.981, 9.532, 11.075], [7.091, 2.543, 10.979], [8.081, 5.749, 8.931], [0.007, 9.078, 10.924], [5.547, 1.592, 19.727], [5.876, 3.805, 6.203], [2.002, 1.824, 11.069], [0.066, 7.551, 11.496], [6.0, 6.177, 10.511], [1.37, 3.285, 10.741], [10.291, 7.312, 7.925], [7.688, 7.738, 7.401], [4.943, 3.433, 7.514], [1.023, 9.969, 11.803], [8.811, 6.591, 7.733], [9.366, 3.856, 6.46], [3.839, 0.305, 6.159], [4.021, 8.06, 10.759], [5.399, 0.698, 6.555], [2.241, 4.455, 11.451], [2.681, 4.901, 14.181], [10.466, 5.467, 13.161], [10.47, 7.299, 16.734], [10.356, 3.861, 13.204], [7.373, 3.715, 13.8], [5.242, 8.067, 8.613], [7.54, 4.008, 10.541], [6.465, 10.2, 11.53], [3.756, 8.474, 9.184], [8.5, 3.417, 5.071], [6.584, 8.789, 7.99], [4.195, 3.312, 12.771], [1.477, 7.602, 13.673], [1.533, 9.385, 7.01], [3.312, 3.668, 7.303], [7.314, 9.8, 9.039], [8.129, 1.407, 10.492], [0.505, 9.265, 9.403], [5.182, 1.82, 7.745], [2.182, 0.542, 12.064], [2.764, 7.211, 16.438], [3.307, 4.624, 12.672], [1.046, 8.33, 8.189], [3.745, 0.112, 11.726], [8.416, 9.677, 23.395], [4.918, 0.613, 24.922], [4.766, 9.963, 21.245], [2.948, 9.871, 20.155], [1.286, 10.365, 21.19], [3.183, 5.808, 20.477], [4.387, 9.715, 18.633], [5.116, 7.053, 20.718], [10.145, 5.886, 20.632], [10.163, 5.545, 23.114], [1.411, 4.426, 23.399], [3.166, 0.289, 23.111], [3.164, 5.537, 23.104], [9.663, 10.411, 19.232], [10.166, 0.294, 23.103], [10.181, 7.581, 19.37], [1.409, 7.404, 18.188], [6.666, 7.013, 24.496], [1.414, 0.611, 24.923], [3.54, 2.697, 15.208], [6.589, 0.363, 20.871], [1.411, 3.053, 24.873], [4.084, 6.365, 18.463], [1.426, 5.216, 21.394], [4.911, 3.055, 24.877], [9.243, 8.768, 15.724], [3.163, 3.011, 22.917], [5.31, 7.806, 16.858], [8.438, 3.322, 19.46], [8.413, 5.865, 24.929], [2.595, 7.865, 20.017], [0.058, 2.563, 19.67], [8.238, 2.184, 17.716], [2.839, 1.33, 19.034], [10.164, 8.268, 22.916], [6.665, 8.266, 22.912], [6.758, 5.837, 20.788], [10.165, 7.015, 24.501], [4.915, 5.864, 24.918], [7.002, 6.734, 18.86], [10.166, 3.018, 22.915], [8.568, 4.564, 21.215], [3.166, 7.01, 24.492], [3.165, 8.262, 22.908], [10.166, 1.761, 24.497], [6.667, 0.294, 23.105], [6.666, 1.759, 24.501], [1.758, 2.994, 18.554], [6.676, 4.236, 19.391], [8.416, 0.612, 24.923], [1.415, 9.676, 23.394], [3.165, 1.76, 24.501], [8.676, 6.594, 17.658], [4.939, 4.613, 21.201], [8.414, 8.307, 24.869], [5.458, 8.054, 19.03], [4.914, 8.305, 24.866], [8.417, 3.053, 24.871], [4.914, 4.422, 23.398], [6.666, 5.541, 23.107], [8.415, 4.428, 23.401], [1.734, 9.495, 18.27], [6.946, 5.247, 13.577], [8.426, 7.077, 20.983], [1.417, 8.305, 24.867], [4.916, 9.676, 23.395], [8.156, 1.822, 20.751], [10.057, 0.926, 20.972], [1.417, 5.864, 24.925], [3.18, 0.423, 16.496], [6.66, 3.015, 22.92], [3.256, 3.932, 19.501], [4.794, 5.35, 16.006], [1.022, 9.542, 15.775], [2.172, 0.804, 13.651], [8.961, 3.497, 13.945], [4.528, 0.967, 17.983], [3.641, 0.821, 14.701], [4.996, 3.572, 16.009], [8.048, 6.374, 15.879], [8.724, 8.725, 19.897], [5.65, 9.205, 15.695], [0.906, 3.158, 14.244], [6.941, 9.37, 19.575], [5.173, 9.598, 12.646], [4.821, 1.758, 12.115], [7.307, 1.485, 16.206], [9.532, 0.827, 17.677], [8.572, 9.947, 21.363], [5.03, 3.366, 19.618], [5.871, 0.371, 16.548], [7.453, 6.916, 14.174], [1.446, 5.639, 19.048], [0.776, 1.299, 17.254], [1.834, 3.849, 16.707], [8.816, 0.326, 15.988], [6.96, 2.664, 12.637], [8.434, 8.615, 17.498], [2.367, 8.36, 14.984], [4.974, 2.771, 17.629], [9.387, 5.031, 18.84], [4.036, 9.18, 14.625]]}, "structure_after_r2SCAN": {"cell_angstrom": [10.5, 10.5, 30.0], "elements": "O O Si O Si Si Si O O O O Si O O O O O O O Si O Si O Si O Si Si O O Si O Si O O O O O Si O O Si O Si Si O O Si O O O O Si Si O O O Si O Si O O O O O O O O Si O Si Si O Hf O O Hf O Hf O O Hf O Hf O O O O O Hf Hf O O Hf O O O O Hf O O Hf O O O O O O O Hf Hf O O O O Hf O Hf O Hf Hf O O Hf Hf Hf O O Hf O O Hf O Hf O O O O Hf O Hf O O O O O O O O Ga Ga Ga O Ga Ga O O Ga Ga Ga Ga O Ga O Ga O O O O O O Ga O O O", "tags": "011100011011011010010101011011011011110001000101111110110001100010011101221111111222212112211211212112111122122121222221122211212222211122112121111111111111111111111111111111", "positions_angstrom": [[1.367, 3.552, 9.101], [10.366, 3.273, 11.57], [6.775, 5.066, 9.597], [3.995, 5.95, 12.23], [2.68, 0.043, 7.306], [1.785, 3.06, 7.605], [7.221, 2.867, 5.99], [5.138, 0.762, 13.68], [7.04, 8.784, 14.722], [1.906, 1.447, 7.538], [5.528, 2.122, 10.475], [2.012, 3.699, 15.015], [5.672, 4.278, 8.693], [9.088, 7.658, 13.708], [5.767, 7.758, 12.671], [3.459, 10.0, 8.652], [6.522, 3.092, 15.108], [0.466, 3.497, 6.68], [2.461, 7.602, 8.632], [1.514, 10.531, 16.801], [6.526, 1.433, 5.589], [-0.066, 7.024, 12.966], [8.234, 2.994, 7.342], [7.643, 10.302, 10.546], [9.153, 5.465, 6.612], [4.986, 6.928, 11.483], [4.06, 6.605, 16.728], [6.089, 9.77, 6.823], [8.964, 9.544, 11.083], [7.018, 2.51, 10.919], [8.081, 5.749, 8.931], [-0.03, 9.043, 10.905], [5.338, 1.658, 19.548], [5.876, 3.805, 6.203], [1.888, 1.761, 10.982], [-0.033, 7.499, 11.405], [5.997, 6.18, 10.487], [1.277, 3.238, 10.712], [10.291, 7.312, 7.925], [7.688, 7.738, 7.401], [4.943, 3.433, 7.514], [1.018, 9.874, 11.799], [8.811, 6.591, 7.733], [9.366, 3.856, 6.46], [3.839, 0.305, 6.159], [4.031, 8.08, 10.76], [5.399, 0.698, 6.555], [2.132, 4.408, 11.42], [2.551, 4.917, 14.071], [10.302, 5.432, 13.047], [10.218, 7.319, 16.536], [10.207, 3.832, 13.106], [7.228, 3.728, 13.686], [5.242, 8.067, 8.613], [7.508, 3.976, 10.52], [6.419, 10.125, 11.545], [3.756, 8.474, 9.184], [8.5, 3.417, 5.071], [6.584, 8.789, 7.99], [4.141, 3.323, 12.694], [1.276, 7.557, 13.637], [1.533, 9.385, 7.01], [3.312, 3.668, 7.303], [7.314, 9.8, 9.039], [8.072, 1.377, 10.488], [0.505, 9.265, 9.403], [5.182, 1.82, 7.745], [2.124, 0.513, 11.998], [2.598, 7.273, 16.311], [3.218, 4.612, 12.601], [1.046, 8.33, 8.189], [3.696, 0.112, 11.684], [8.199, 9.726, 23.182], [4.701, 0.661, 24.709], [4.573, 10.0, 21.03], [2.73, 9.941, 19.974], [1.059, 10.402, 20.99], [2.975, 5.868, 20.29], [4.172, 9.782, 18.454], [4.908, 7.099, 20.586], [9.922, 5.965, 20.437], [9.946, 5.594, 22.9], [1.195, 4.475, 23.186], [2.949, 0.338, 22.897], [2.947, 5.585, 22.891], [9.451, 10.481, 19.024], [9.949, 0.343, 22.889], [9.973, 7.662, 19.189], [1.162, 7.476, 17.993], [6.449, 7.061, 24.282], [1.197, 0.66, 24.71], [3.386, 2.745, 15.104], [6.391, 0.427, 20.681], [1.194, 3.102, 24.66], [3.957, 6.334, 18.312], [1.202, 5.266, 21.181], [4.694, 3.103, 24.664], [9.046, 8.821, 15.538], [2.947, 3.059, 22.704], [5.118, 7.876, 16.746], [8.233, 3.386, 19.274], [8.196, 5.914, 24.716], [2.452, 7.924, 19.778], [-0.153, 2.618, 19.491], [8.058, 2.252, 17.524], [2.628, 1.387, 18.874], [9.948, 8.316, 22.703], [6.448, 8.315, 22.699], [6.548, 5.896, 20.596], [9.949, 7.064, 24.288], [4.698, 5.912, 24.705], [6.779, 6.82, 18.696], [9.949, 3.067, 22.702], [8.361, 4.628, 21.011], [2.949, 7.058, 24.279], [2.948, 8.311, 22.695], [9.95, 1.81, 24.284], [6.45, 0.342, 22.892], [6.449, 1.808, 24.287], [1.553, 3.046, 18.407], [6.477, 4.295, 19.178], [8.199, 0.66, 24.71], [1.198, 9.725, 23.181], [2.948, 1.808, 24.288], [8.405, 6.621, 17.453], [4.74, 4.652, 20.997], [8.198, 8.355, 24.655], [5.216, 8.127, 18.918], [4.697, 8.353, 24.653], [8.2, 3.102, 24.657], [4.698, 4.47, 23.185], [6.449, 5.59, 22.894], [8.198, 4.477, 23.187], [1.515, 9.565, 18.099], [6.815, 5.239, 13.389], [8.206, 7.147, 20.781], [1.2, 8.354, 24.654], [4.7, 9.724, 23.181], [7.947, 1.883, 20.554], [9.845, 0.982, 20.782], [1.2, 5.913, 24.711], [3.02, 0.446, 16.35], [6.443, 3.063, 22.706], [3.034, 3.974, 19.354], [4.633, 5.435, 15.821], [0.869, 9.583, 15.604], [2.075, 0.836, 13.565], [8.811, 3.471, 13.838], [4.353, 1.037, 17.858], [3.533, 0.896, 14.613], [4.838, 3.66, 15.871], [7.724, 6.389, 15.7], [8.503, 8.798, 19.657], [5.509, 9.26, 15.61], [0.771, 3.151, 14.134], [6.724, 9.446, 19.364], [5.076, 9.578, 12.649], [4.785, 1.759, 12.07], [7.14, 1.522, 16.035], [9.363, 0.91, 17.479], [8.36, 10.001, 21.15], [4.823, 3.442, 19.424], [5.703, 0.435, 16.427], [7.202, 6.966, 13.984], [1.258, 5.724, 18.837], [0.606, 1.368, 17.052], [1.651, 3.918, 16.571], [8.649, 0.378, 15.803], [6.827, 2.615, 12.567], [8.219, 8.648, 17.298], [2.222, 8.409, 14.845], [4.739, 2.852, 17.476], [9.183, 5.098, 18.639], [3.93, 9.16, 14.443]]}, "run_times": ["melt and quench of 2 cells with the learned potential PET-MAD, 64 runs (174 atoms): 2,351 to 6,699 s each on 4 vCPUs (AMD EPYC, Intel Xeon).", "r²SCAN relaxation, 128 runs (174 atoms): 99 to 1,350 s each on 16 vCPUs (AMD EPYC, Intel Xeon).", "HSE06 single point, 4 runs (174 atoms): 418 to 975 s each on 16 vCPUs (AMD EPYC, Intel Xeon)."]}